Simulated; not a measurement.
{"formula": "NiZn2In", "space_group": "Cmcm", "property": "Bader charges", "method": {"name": "r²SCAN, with Bader's analysis of the density", "program": "our DFT code", "known_error": "In our tests on over 100 crystals, our DFT code's and VASP's mean charges of an element differed by 0.01 e in the median, and by about 0.3 e at most, in perchlorates, where our DFT code's match a calculation with all the electrons."}, "notes": ["A Bader charge is not an oxidation state: in a salt it's usually smaller, and in an alloy it also counts how the atoms share the space.", "Our own script averages the atoms' charges, and gives any maximum of the density on a bond between two like atoms of a non-metal or metalloid to those atoms.", "Electrons between the atoms, as in an electride, count as an atom's unless the density has a maximum there."], "structure": {"cell": {"a": 3.82, "b": 8.727, "c": 7.53}, "sites": [["Ni", "4c", 0, 0.2516, 0.25], ["Zn", "8f", 0, 0.3424, 0.5625], ["In", "4c", 0, 0.9559, 0.25]], "relaxed_in": "r²SCAN", "starting_structure": "a calculated one from the Alexandria database"}, "values": {"mean_charges_e": {"Ni": -0.57, "Zn": 0.11, "In": 0.35}, "mean_basin_volumes_Å3": {"Ni": 14.1, "Zn": 14.6, "In": 19.4}}, "ground_state": {"method": "r²SCAN", "program": "our DFT code", "energy_above_hull_meV_per_atom": 92, "magnetic_order": "none"}, "run_times": {"this_property": ["Our DFT code, r²SCAN single point with Bader charges (8 atoms, 800 k-points): 50 s on 4 vCPUs (AMD EPYC)."]}}